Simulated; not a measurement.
{"formula": "La2MgSiO6", "space_group": "R-3", "property": "lattice thermal conductivity", "of": {"temperature_K": 600}, "method": {"name": "the phonons' Boltzmann equation with three-phonon, four-phonon and isotope scattering, and wave-like tunnelling between branches, on forces from r²SCAN", "program": "The DFT code, phono3py 4.13 and FourPhonon 1.3, with our own scripts for the force constants", "known_error": "In our test of r²SCAN near 300 K on 7 crystals with such strongly damped phonons, it was typically a factor of 1.4 from the measured value, and mostly too low."}, "notes": ["The crystal is taken as perfectly ordered, and any mixing of its elements on one kind of site, as in a solid solution, would usually lower the conductivity, and greatly if their masses differ widely.", "The conductivity is a mean over directions, for the perfect lattice as it is at 0 K, whether or not that survives to this temperature.", "The force constants were fitted to the forces in 142 randomly displaced supercells, with Born charges found by perturbation theory with r²SCAN.", "The strongest bonds set the cubic forces' share, which says little of a loosely held atom.", "The carriers' medians are weighted by the heat that each mode carries, and that of the free path needn't be the product of the other two. These medians follow whichever modes still carry the heat, so more scattering can raise them.", "Branches are counted from the lowest at each wavevector.", "The phonons' mesh has 1,215 wavevectors, and a listed mode's share of the heat is that of all its equivalent wavevectors together. The modes nearest Γ also stand for the longer waves that the mesh misses, so their shares, and those of the lowest frequencies, depend on the mesh. The four-phonon rates are sampled at random, so the lifetime and share of a mode that is scattered mostly that way can be far off.", "Tunnelling between branches is in the conductivity, and is left out of the shares of the heat and of the medians.", "Wavevectors q are in the reciprocal axes of the conventional cell.", "The remaining notes are on the crystal's structure and ground state.", "The gap in r²SCAN is typically 20 to 30% too narrow, by our tests."], "caution": "Some of these results are doubtful; see the notes after them.", "structure": {"cell": {"a": 5.399, "c": 13.144}, "sites": [["La", "6c", 0, 0, 0.2502], ["Mg", "3a", 0, 0, 0], ["Si", "3b", 0, 0, 0.5], ["O", "18f", 0.0219, 0.4745, 0.2452]], "relaxed_in": "r²SCAN", "starting_structure": "a calculated one from the Alexandria database"}, "values": {"conductivity_W_per_m_K": 3.1, "conductivity_by_axis_W_per_m_K": {"a": 2.9, "b": 2.9, "c": 3.4}, "isotopically_pure_conductivity_W_per_m_K": 3.1, "conductivity_in_100_nm_grains_W_per_m_K": 2.9, "conductivity_by_axis_within_one_100_nm_grain_W_per_m_K": {"a": 2.8, "b": 2.8, "c": 3.1}, "frequency_below_which_heat_is_carried_in_100_nm_grains_cm-1": {"50%": 150, "90%": 551}, "percent_of_heat_by_the_lowest_three_branches_in_100_nm_grains": 43, "lattice_thermal_diffusivity_mm2_per_s": 0.89, "isochoric_heat_capacity_MJ_per_m3_K": 3.44, "heat_carriers": {"median_free_path_nm": 1.6, "median_speed_km_per_s": 2.9, "median_lifetime_ps": 0.73, "percent_of_heat_capacity_that_carries_half_the_heat": 5.5}, "frequency_below_which_heat_is_carried_cm-1": {"50%": 123, "90%": 542}, "percent_of_heat_by_frequency_cm-1": {"0 to 100": 43, "100 to 200": 18, "200 to 300": 13, "300 to 400": 7, "400 to 500": 5, "500 to 600": 10, "over 600": 4}, "percent_of_heat_by_branch": {"1": 16, "2": 20, "3": 11, "4": 3, "5": 2, "6": 2, "7 to 30": 46}, "modes_that_carry_the_most_heat": [{"branch": 2, "at": "q = (1/9, 0, 0)", "equivalent_wavevectors": 6, "frequency_cm-1": 32, "speed_km_per_s": 4.0, "lifetime_ps": 13, "percent_of_heat": 3.4}, {"branch": 3, "at": "q = (0, 0, 1/5)", "equivalent_wavevectors": 2, "frequency_cm-1": 38, "speed_km_per_s": 7.3, "lifetime_ps": 11, "percent_of_heat": 2.0}, {"branch": 1, "at": "q = (1/9, 0, 0)", "equivalent_wavevectors": 6, "frequency_cm-1": 31, "speed_km_per_s": 4.2, "lifetime_ps": 6.8, "percent_of_heat": 1.9}, {"branch": 3, "at": "q = (1/9, 0, 1/5)", "equivalent_wavevectors": 6, "frequency_cm-1": 66, "speed_km_per_s": 6.5, "lifetime_ps": 3.0, "percent_of_heat": 1.6}, {"branch": 2, "at": "q = (1/9, 0, 1/5)", "equivalent_wavevectors": 6, "frequency_cm-1": 38, "speed_km_per_s": 3.9, "lifetime_ps": 8.3, "percent_of_heat": 1.6}, {"branch": 1, "at": "q = (1/9, 0, 1/5)", "equivalent_wavevectors": 6, "frequency_cm-1": 35, "speed_km_per_s": 3.8, "lifetime_ps": 7.0, "percent_of_heat": 1.3}, {"branch": 2, "at": "q = (0, 1/9, 1/5)", "equivalent_wavevectors": 6, "frequency_cm-1": 40, "speed_km_per_s": 4.1, "lifetime_ps": 5.3, "percent_of_heat": 1.1}, {"branch": 1, "at": "q = (0, 1/9, 1/5)", "equivalent_wavevectors": 6, "frequency_cm-1": 39, "speed_km_per_s": 3.7, "lifetime_ps": 4.8, "percent_of_heat": 0.9}], "heat_capacity_weighted_anharmonic_linewidth_percent_of_frequency": 4.9, "cubic_forces_at_classical_thermal_displacements_percent_of_harmonic": 16, "four_phonon_percent_of_heat_carrying_phonons_scattering": 17, "tunnelling_percent_of_conductivity": 23}, "ground_state": {"method": "r²SCAN", "program": "dft", "energy_above_hull_meV_per_atom": 38, "magnetic_order": "none"}, "notes_on_the_results": {"notes": ["The conductivity would be 18% higher without four-phonon scattering, and 1% lower in the relaxation-time approximation.", "Our own correction for the longest sound waves, which phono3py's mesh samples poorly, gives 5% of the conductivity.", "The grains' walls are taken to scatter every phonon. The conductivity in grains includes 0.72 W/(m K) of tunnelling, which was calculated again with the walls' scattering added to the modes' widths. The values by axis within one grain include tunnelling.", "Tunnelling isn't calculated again for the mean values without four-phonon scattering and with one isotope of each element, but is held at 0.71 W/(m K).", "By the fitted force constants, the lowest optical mode at Γ is 51 cm⁻¹, with 97% of its kinetic energy on O; and the lowest mode of the waves that double the cell, at q = (0, 1/2, 1), is 82 cm⁻¹, with 76% of its kinetic energy on La and 24% on O. A mode can be low because its atoms are heavy, so these shares needn't show which atom is held most loosely.", "At 600 K its phonons are strongly damped. Heat then also shifts their frequencies, which is left out, and can change the value by a third or more.", "A separate calculation of its harmonic spectrum, by frozen waves, found no imaginary mode at its own wavevectors."]}, "run_times": {"this_property": ["Drawing of randomly displaced supercells: 2 s on 4 vCPUs (Intel Xeon).", "r²SCAN single point, 144 runs: from 10 s (30 atoms, 9 k-points) to 29 s (30 atoms, 24 k-points) on 4 vCPUs, summing to 45 min.", "r²SCAN single point, 2 runs (50 atoms, 16 k-points): 10 to 11 s each on 16 vCPUs (AMD EPYC).", "r²SCAN DFPT permittivity and Born charges with their ground state (10 atoms, 98 k-points, further k-points of its own for the field's response): 11 s on 16 vCPUs (Intel Xeon).", "phono3py and FourPhonon, phonon Boltzmann transport with three-phonon scattering and randomly sampled four-phonon processes, after a fit of force constants to given forces (10 atoms, 1,215 three-phonon q-points): 5.3 min on 16 vCPUs (AMD EPYC).", "Together these used 4.5 vCPU-hours."]}}